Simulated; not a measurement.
{"formula": "YbZn2P2", "space_group": "P-3m1", "property": "band gap", "method": {"name": "HSE06, without phonons or spin–orbit coupling, but for the values that name the coupling", "program": "dft", "known_error": "In our tests on two compounds of divalent ytterbium, HSE06's gap without spin–orbit coupling was 0.3 and 0.85 eV narrower than the measured one."}, "notes": ["The change that spin–orbit coupling makes to the gap is from HSE06 made self-consistent with it.", "HSE06 puts ytterbium's filled 4f levels too high, so a gap that starts from them is too narrow, and far too narrow with the coupling.", "The remaining notes are on the crystal's structure and ground state.", "r²SCAN binds trivalent Yb too weakly, by about 0.6 eV for each Yb atom beyond its usual error, and divalent YbCl₂ by 0.4, in our tests against measurement."], "caution": "The crystal's structure or ground state is in some doubt; see the notes after the results.", "values": {"band_gap_eV": 0.75, "gap_type": "indirect", "valence_top_at": "Γ", "conduction_bottom_at": "M", "least_direct_gap_eV": 1.45, "least_direct_gap_at": "Γ", "band_gap_with_spin_orbit_eV": 0.51, "least_direct_gap_with_spin_orbit_eV": 0.98}, "structure": {"cell": {"a": 4.01, "c": 6.617}, "sites": [["Yb", "1a", 0, 0, 0], ["Zn", "2d", "1/3", "2/3", 0.363], ["P", "2d", "1/3", "2/3", 0.7422]], "relaxed_in": "r²SCAN", "starting_structure": "a measured one from the Crystallography Open Database"}, "ground_state": {"method": "r²SCAN", "program": "dft", "energy_above_hull_meV_per_atom": 0, "band_gap_eV": 0.0, "band_gap_with_spin_orbit_eV": 0.0, "magnetic_order": "none"}, "notes_on_the_results": {"notes": ["The structure was relaxed as a metal's, since r²SCAN leaves it no gap.", "The remaining notes are on the crystal's structure and ground state.", "r²SCAN puts ytterbium's filled 4f states too high, which often closes a gap. In that functional the crystal's electrons nearly fill whole bands, so the real one may well be a semiconductor.", "Spin–orbit coupling takes the ground state's density of states at the Fermi level from 0.15 to 1.23 per eV per atom. So large a change may come from a sharp peak, and is then unreliable."]}, "run_times": {"this_property": ["HSE06 single point with band energies (5 atoms, 196 k-points, bands at 5 k-points): 44 s on 16 vCPUs (AMD EPYC).", "HSE06+SOC single point with band energies, 2 runs (5 atoms, 196 k-points): 2.3 min (bands at 1 k-point) and 4.0 min (bands at 7 k-points) on 16 vCPUs (AMD EPYC).", "Together these used 1.9 vCPU-hours."]}}